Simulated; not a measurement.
{"formula": "La2MnInSe5", "space_group": "Cmc2_1", "property": "lattice thermal conductivity", "of": {"temperature_K": 300}, "method": {"name": "harmonic phonons by finite displacements in r²SCAN+rVV10", "program": "Our DFT code for the forces and phonopy 4.13 for the interpolation, with our own scripts for the force constants and sums", "known_error": "In our tests of r²SCAN, 11 of 136 crystals with a measured structure had an imaginary mode, and in 7 crystals whose lowest mode was at 20i to 73i cm⁻¹, VASP's lay within 9 cm⁻¹ of it."}, "notes": ["The electrons are smeared by 0.15 eV, which weakens any anomaly that comes from the Fermi surface.", "The k-points can move a metal's low modes far: in our tests a denser mesh raised one by half in one metal, and made a large imaginary one real in another.", "The remaining notes are on the crystal's structure and ground state.", "r²SCAN+rVV10 can give a metal moments that are too large, or that the real one lacks, and can choose the wrong order."], "caution": "The crystal's structure or ground state is in some doubt; see the notes after the results.", "structure": {"cell": {"a": 4.166, "b": 17.356, "c": 12.508}, "sites": [["La", "4a", 0, 0.1182, 0], ["La", "4a", 0, 0.1235, 0.354], ["Mn", "4a", 0, 0.4304, 0.1097], ["In", "4a", 0, 0.1845, 0.689], ["Se", "4a", 0, 0.0054, 0.682], ["Se", "4a", 0, 0.3022, 0.0065], ["Se", "4a", 0, 0.305, 0.3416], ["Se", "4a", 0, 0.3392, 0.6753], ["Se", "4a", 0, 0.4983, 0.9282]], "relaxed_in": "r²SCAN+rVV10", "starting_structure": "a calculated one from the Alexandria database"}, "values": {"conductivity_W_per_m_K": null}, "ground_state": {"method": "r²SCAN+rVV10", "program": "our DFT code", "energy_above_hull_meV_per_atom": 75, "magnetic_order": "antiferromagnetic"}, "notes_on_the_results": {"notes": ["No conductivity was calculated, since the Boltzmann equation needs every phonon to be real.", "There are imaginary modes at 4 of the 6 wavevectors that were calculated. The lowest calculated mode is 36i cm⁻¹ at Γ. It has 56% of its kinetic energy on Se and 39% on Mn, and moves the atoms mostly along a. Mn moves furthest. So in r²SCAN the crystal would distort at 0 K, but that functional can invent such a mode in a magnetic metal. In our test it gave a stable ferromagnet (hcp Co) a mode of about 250i cm⁻¹ in two codes, where PBEsol has a real one at 266 cm⁻¹.", "The remaining notes are on the crystal's structure and ground state.", "The ground state's bands, in r²SCAN+rVV10, touch or overlap only slightly, and that functional can close a real gap."]}, "run_times": {"this_property": ["Our DFT code, r²SCAN+rVV10 single point, 236 runs (spin-polarised): from 68 s (36 atoms, 64 k-points) to 20 min (72 atoms, 32 k-points) on 16 vCPUs, summing to 29 h.", "phonopy, phonon spectrum and thermal properties from given force constants (18 atoms): 2 s on 4 vCPUs (AMD EPYC).", "phonopy, phonon density of states from given force constants (18 atoms): 1 s on 4 vCPUs (AMD EPYC).", "Together these used 472 vCPU-hours."]}}